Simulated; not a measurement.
{"title": "Electromigration barriers: the Si vacancy on RhSi(011)", "crystal": {"formula": "RhSi", "structure": "MnP type", "space group": "Pnma (62)", "r²SCAN conventional cell's edges in Å, and its angles": [5.544, 3.09, 6.379, 90.0, 90.0, 90.0]}, "face": "An ideal cut, bare and relaxed, with no search for a reconstruction or segregation. It has Si outermost. Of this plane's 4 ideal cuts it's the lowest in r²SCAN, at the exact composition. Of the 5 densest lattice planes that were compared, this has the lowest r²SCAN surface energy, as the mean of a cut's two sides. Those cuts are all between whole layers. A face with only part of its top layer wasn't among them, and can be lower.", "method": "Plane-wave PAW DFT, in a periodic slab of 112 atoms, 8.8 Å thick, with its lowest layers held, about 15 Å of vacuum and a dipole correction, at the perfect crystal's lattice at 0 K, with no spin–orbit coupling or zero-point energy. The learned potential PET-MAD proposed the starting structures, and gives none of the values. Structures and vibrations are r²SCAN's, without spin, with 0.25 eV of Gaussian smearing and k-points about 0.24 Å⁻¹ apart. Energies are single points on an interpolated mesh that is twice as fine, extrapolated from 0.15 eV of smearing to none, each with a search for lower electronic and magnetic states at 0.24 Å⁻¹. PBEsol and RPBE take those structures, scaled to their own volumes of the crystal. The smooth cutoff's middle is 450 eV in r²SCAN and 360 eV in the others.", "lab_check": "This method missed its lab check. The main method differed from 11 measured barriers of a metal's own adatom, on faces of Al, Cu, Ir, Rh and W, by 22% on average (9 too high), and gave no value for 1 more. Our limit for passing is 20%. Vacancies, formation energies and compounds' faces are unchecked.", "our_tests": "In r²SCAN, on pure metals, larger slabs moved 47 defects' easiest barriers on average by 5% of their mean size (0.29 eV at most, and 8 by over 10%), their formation energies by 10% (0.22 eV, and 22), and 39 activation energies by 4% (0.28 eV, and 7). Denser k-points moved barriers and activation energies by under 1% on average, and δD's prefactor by up to twofold. Compounds' faces weren't tested so. A search can miss a lower form or route. ", "about": "As this defect travels it carries 1 Si atom the other way. A migration barrier is the highest saddle of the lowest route found on which the defect advances without end, over the lowest form that has the same atoms, which needn't lie on that route. How much it carries depends on its number too, so the activation energy adds its formation energy, with atoms taken from or given to the bulk. That is an effective energy at 300 °C, with the chemical potentials that the bulk's single defects set at the exact composition. δD is its number per area in equilibrium, with its vibrations' entropy, times its diffusion coefficient and an atom's volume, on a terrace with no steps or thermal expansion. Neither δD nor the activation energy is given where it forms for under 0.15 eV in this slab, since a face with so cheap a defect wouldn't stay as it was cut. Rates are from classical harmonic transition-state theory, with the forms in equilibrium with each other, and are poor for barriers under about 0.15 eV. All methods use r²SCAN's vibrations of all the free atoms, in which any mode under 0.6 THz counts as that, but for a saddle's unstable one. Diffusion is that of a walk on the listed hops. A hop with no prefactor of its own takes that of r²SCAN's limiting one, and a form with no vibrations of its own takes the entropy of r²SCAN's lowest. The walk's count of parallel paths can be threefold off. The temperatures stand for a working chip, an accelerated test and the hottest step in making its wiring, at zero pressure. The current's force isn't calculated here. Lengths are in Å, volumes in Å³, charges in e and moments in μB. Bader charges are rough, and are left out where the program found their basins unstable.", "search": {"about": "The potential tried hops of near atoms of either element into an empty site, and of two in a chain where one alone fell back. The defect had to stay within about 5 Å across, with at most three further misplaced atoms or empty sites, and no deeper than 1.6 Å. It sought no saddle over 7 eV. r²SCAN screened the likely hops by single points, and refined the lowest routes by climbing-image elastic bands.", "on the potential": {"forms": 44, "elastic bands": 88}, "in r²SCAN": {"single points": 19, "relaxations": 2, "elastic bands": 5}}, "supercell": [[11.0889, -7.0875, 0.0], [11.0889, 7.0875, 0.0], [0.0, 0.0, 24.0]], "top layers of the clean face, in r²SCAN": {"Si": {"mean Bader charge": 0.75}, "Rh": {"mean Bader charge": -0.89}}, "forms, with energies over each method's lowest": [{"form": 1, "energy, eV": {"r²SCAN": 0.0, "PBEsol": 0.0, "RPBE": 0.0}, "in r²SCAN": {"parts": [{"part": "Si vacancy", "site's depth under the top": 0.0, "neighbours": {"Si": "1 at 2.37, 1 at 2.88", "Rh": "1 at 2.38, 1 at 2.40, 1 at 2.44, 1 at 2.48"}, "neighbours in the perfect cell": {"Rh": "4 at 2.36", "Si": "1 at 2.49, 1 at 2.93"}, "neighbours' mean Bader charges": {"Si": 0.9, "Rh": -0.9}}], "structure": {"elements, in order": "Si24Rh24Si31Rh32", "positions": [[12.8421, -4.7042, 7.2214], [12.1079, -1.1604, 7.2214], [14.8801, -3.3778, 8.2954], [4.5255, 0.166, 8.2954], [12.8421, -3.3572, 10.0021], [1.019, 0.1865, 10.0021], [7.2977, 2.3833, 7.2214], [17.6524, -1.1604, 7.2214], [9.3356, 3.7097, 8.2954], [10.0699, 0.166, 8.2954], [7.2977, 3.7303, 10.0021], [6.5635, 0.1865, 10.0021], [12.8421, 2.3833, 7.2214], [12.1079, 5.9271, 7.2214], [14.8801, 3.7097, 8.2954], [15.6144, 0.166, 8.2954], [12.8421, 3.7303, 10.0021], [12.1079, 0.1865, 10.0021], [18.3866, 2.3833, 7.2214], [6.5635, -1.1604, 7.2214], [9.3356, -3.3778, 8.2954], [21.1588, 0.166, 8.2954], [7.2977, -3.3572, 10.0021], [17.6524, 0.1865, 10.0021], [11.0774, -3.215, 6.5], [2.7837, 0.3287, 6.5], [13.8496, -1.3232, 9.0168], [11.1004, -4.867, 9.0168], [11.0774, -1.868, 9.2807], [2.7837, 1.6757, 9.2807], [16.6219, -3.215, 6.5], [8.3282, 0.3287, 6.5], [19.3941, -1.3232, 9.0168], [5.556, 2.2206, 9.0168], [16.6219, -1.868, 9.2807], [8.3282, 1.6757, 9.2807], [11.0774, 3.8725, 6.5], [13.8726, 0.3287, 6.5], [2.7607, -1.3232, 9.0168], [11.1004, 2.2206, 9.0168], [11.0774, 5.2195, 9.2807], [13.8726, 1.6757, 9.2807], [5.533, -3.215, 6.5], [19.4171, 0.3287, 6.5], [8.3052, -1.3232, 9.0168], [16.6449, 2.2206, 9.0168], [5.533, -1.868, 9.2807], [19.4171, 1.6757, 9.2807], [14.8769, -1.9945, 11.1158], [4.5149, 1.546, 11.1112], [12.8545, -1.9538, 12.8419], [12.0998, -5.5159, 12.8028], [14.8491, -0.543, 14.053], [15.5374, -4.0556, 13.957], [12.1203, -3.9969, 15.4043], [9.3422, 5.0938, 11.11], [10.0543, 1.5449, 11.1015], [18.3782, -1.9687, 12.7737], [6.559, 1.5662, 12.7899], [20.5039, -0.5094, 13.9718], [10.0306, 2.9957, 13.9676], [18.3887, -0.4899, 15.2689], [6.5582, 3.0623, 15.3001], [3.7922, -1.992, 11.1064], [15.6138, 1.5415, 11.103], [12.8454, 5.0899, 12.8125], [12.1149, 1.5662, 12.7284], [3.8418, -0.5117, 13.9749], [15.5365, 3.05, 13.9503], [1.7278, -0.4876, 15.312], [12.1509, 3.0017, 15.3648], [9.3353, -2.0026, 11.1067], [10.0718, -5.5411, 11.1134], [7.2853, -1.9777, 12.7835], [17.6575, 1.5694, 12.7652], [9.411, -0.5266, 13.9493], [10.0206, -4.0452, 13.9672], [7.2898, -0.4916, 15.2886], [6.5495, -4.0453, 15.2895], [2.7592, 0.0415, 11.843], [11.1005, -3.5035, 11.8181], [11.0621, -0.5108, 12.0142], [13.8721, -4.0292, 12.0192], [2.6721, 1.5383, 14.5659], [11.154, -2.0816, 14.4752], [11.0632, -6.0694, 14.8357], [13.9281, -2.5913, 14.7934], [8.3001, 0.0494, 11.8285], [16.6406, -3.4957, 11.8277], [16.6088, -0.4852, 12.0153], [8.33, 3.0624, 12.0297], [8.2208, 1.5409, 14.5505], [16.7177, -1.9916, 14.5451], [5.5096, 1.0031, 14.8177], [8.3443, 4.5274, 14.7796], [13.8457, 0.0576, 11.8446], [11.0997, 3.5881, 11.8257], [11.0792, 6.5951, 12.0256], [13.8797, 3.0576, 11.9911], [13.8181, 1.5532, 14.4313], [11.1755, 5.0647, 14.5659], [11.0936, 1.0377, 14.6976], [13.8725, 4.5451, 14.8737], [19.3973, 0.0528, 11.8261], [5.5527, -3.4904, 11.822], [5.525, -0.4838, 12.0225], [8.3313, -4.0246, 12.0225], [19.3255, 1.5541, 14.5447], [5.6087, -1.9916, 14.5584], [16.5989, 0.9945, 14.7564], [8.3157, -2.5451, 14.8075]]}}}, {"form": 2, "energy, eV": {"r²SCAN": 0.9, "PBEsol": 0.97, "RPBE": 0.83}, "in r²SCAN": {"parts": [{"part": "Si vacancy", "site's depth under the top": 1.3}]}}], "hops, with energies likewise": [{"hop": 1, "from form": 2, "to form": 1, "moves": ["Si goes 2.12 Å, from Si's site to Si's site"], "saddle, eV": {"r²SCAN": 1.21, "PBEsol": 1.22, "RPBE": 1.13}}, {"hop": 2, "from form": 1, "to form": 1, "moves": ["Si goes 3.52 Å, from Si's site to Si's site"], "saddle, eV": {"r²SCAN": 1.59, "PBEsol": 1.73, "RPBE": 1.5}, "r²SCAN Vineyard prefactor from form 1, THz": 9.4}, {"hop": 3, "from form": 1, "to form": 2, "moves": ["Si goes 3.61 Å, from Si's site to Si's site", "Rh swings aside and back"], "saddle, eV": {"r²SCAN": 2.44, "PBEsol": 2.56, "RPBE": 2.21}, "r²SCAN Vineyard prefactor from form 1, THz": 79.0}], "directions": {"along [100]": {"the hops in one period of r²SCAN's route, each in some orientation and sense": [3, 1], "limiting hop": {"r²SCAN": 3, "PBEsol": 3, "RPBE": 3}, "migration barrier, eV": {"r²SCAN": 2.44, "PBEsol": 2.56, "RPBE": 2.21, "spread": "0.35 eV, or 15% of their mean size"}, "activation energy, with its formation, eV": {"r²SCAN": 3.76, "PBEsol": 3.87, "RPBE": 3.37, "spread": "0.50 eV, or 14% of their mean size"}, "rates": {"r²SCAN unstable mode, i THz": 3.3, "r²SCAN Vineyard prefactor from form 1, in the fixed cell, THz": 79.0, "log10 of the passages over one such saddle each way, per second, over the number of defects in the lowest form": {"100 °C": {"r²SCAN": -19.0, "PBEsol": -20.7, "RPBE": -16.0, "spread": 4.7}, "300 °C": {"r²SCAN": -7.5, "PBEsol": -8.6, "RPBE": -5.6, "spread": 3.0}, "400 °C": {"r²SCAN": -4.4, "PBEsol": -5.3, "RPBE": -2.7, "spread": 2.6}}}, "log10 of the defect's own diffusion coefficient at 300 °C, in cm²/s": {"r²SCAN": -22.0, "PBEsol": -23.1, "RPBE": -20.1}, "log10 of δD, in cm³/s": {"100 °C": {"r²SCAN": -58.4, "PBEsol": -59.9, "RPBE": -53.2, "spread": 6.7}, "300 °C": {"r²SCAN": -40.7, "PBEsol": -41.7, "RPBE": -37.3, "spread": 4.4}, "400 °C": {"r²SCAN": -35.8, "PBEsol": -36.6, "RPBE": -32.9, "spread": 3.7}}, "limiting saddle, in r²SCAN": {"moving atoms": [{"element": "Si", "off the straight line": 0.56, "neighbours": {"Rh": "1 at 2.20, 1 at 2.26, 1 at 2.46", "Si": "1 at 2.60"}, "Bader charge": 1.02}, {"element": "Rh", "off the straight line": 0.43, "neighbours": {"Si": "2 at 2.20, 1 at 2.31", "Rh": "1 at 2.69"}}], "structure": {"elements, in order": "Si24Rh24Si31Rh32", "positions": [[12.8421, -4.7042, 7.2214], [12.1079, -1.1604, 7.2214], [14.8801, -3.3778, 8.2954], [4.5255, 0.166, 8.2954], [12.8421, -3.3572, 10.0021], [1.019, 0.1865, 10.0021], [7.2977, 2.3833, 7.2214], [17.6524, -1.1604, 7.2214], [9.3356, 3.7097, 8.2954], [10.0699, 0.166, 8.2954], [7.2977, 3.7303, 10.0021], [6.5635, 0.1865, 10.0021], [12.8421, 2.3833, 7.2214], [12.1079, 5.9271, 7.2214], [14.8801, 3.7097, 8.2954], [15.6144, 0.166, 8.2954], [12.8421, 3.7303, 10.0021], [12.1079, 0.1865, 10.0021], [18.3866, 2.3833, 7.2214], [6.5635, -1.1604, 7.2214], [9.3356, -3.3778, 8.2954], [21.1588, 0.166, 8.2954], [7.2977, -3.3572, 10.0021], [17.6524, 0.1865, 10.0021], [11.0774, -3.215, 6.5], [2.7837, 0.3287, 6.5], [13.8496, -1.3232, 9.0168], [11.1004, -4.867, 9.0168], [11.0774, -1.868, 9.2807], [2.7837, 1.6757, 9.2807], [16.6219, -3.215, 6.5], [8.3282, 0.3287, 6.5], [19.3941, -1.3232, 9.0168], [5.556, 2.2206, 9.0168], [16.6219, -1.868, 9.2807], [8.3282, 1.6757, 9.2807], [11.0774, 3.8725, 6.5], [13.8726, 0.3287, 6.5], [2.7607, -1.3232, 9.0168], [11.1004, 2.2206, 9.0168], [11.0774, 5.2195, 9.2807], [13.8726, 1.6757, 9.2807], [5.533, -3.215, 6.5], [19.4171, 0.3287, 6.5], [8.3052, -1.3232, 9.0168], [16.6449, 2.2206, 9.0168], [5.533, -1.868, 9.2807], [19.4171, 1.6757, 9.2807], [14.8922, -1.9971, 11.1064], [4.5107, 1.5519, 11.099], [12.9182, -1.9835, 12.832], [12.103, -5.5341, 12.8007], [14.8283, -0.5334, 14.1003], [15.5318, -4.0571, 13.9598], [12.1092, -4.0362, 15.3956], [9.3249, 5.0865, 11.1052], [10.035, 1.5173, 11.1219], [18.3845, -1.9907, 12.8187], [6.5415, 1.5649, 12.7606], [20.482, -0.5365, 13.9821], [9.9651, 3.1212, 13.9172], [18.3604, -0.4868, 15.3444], [6.5359, 3.0387, 15.3465], [3.7918, -1.9923, 11.0904], [15.626, 1.5336, 11.1031], [12.8427, 5.116, 12.7884], [12.1637, 1.5924, 12.6438], [3.8488, -0.4911, 13.9455], [15.5363, 2.9915, 13.9388], [1.7756, -0.4878, 15.3428], [12.2821, 3.1236, 15.4492], [9.3409, -1.9744, 11.1465], [10.057, -5.5554, 11.1037], [7.2758, -1.9589, 12.7282], [17.6387, 1.5542, 12.7949], [11.0901, 0.0511, 14.4485], [9.9914, -4.1757, 13.9401], [7.4228, -0.4842, 14.996], [6.5736, -4.007, 15.2653], [2.74, 0.0462, 11.8191], [11.1086, -3.5187, 11.8006], [11.0822, -0.4878, 12.0434], [13.8749, -4.0459, 12.0027], [2.6698, 1.5318, 14.5517], [11.1582, -2.2084, 14.3521], [11.0628, -6.123, 14.8349], [13.9376, -2.6128, 14.8212], [8.2446, 0.057, 11.815], [16.642, -3.4901, 11.8332], [16.62, -0.4856, 12.0299], [8.3293, 3.0423, 12.0048], [8.1565, 1.6307, 14.5194], [16.7135, -1.9939, 14.5733], [5.5041, 0.9864, 14.78], [8.327, 4.557, 14.8864], [13.8663, 0.0477, 11.8541], [11.0929, 3.5751, 11.8534], [11.0623, 6.5839, 12.0166], [13.8922, 3.077, 11.9836], [13.6715, 1.5663, 14.4055], [11.2061, 5.089, 14.5741], [10.5679, 1.7792, 15.7011], [13.9331, 4.5604, 14.7908], [19.3945, 0.0316, 11.8416], [5.5585, -3.4965, 11.8173], [5.4923, -0.4839, 11.9992], [8.3335, -4.0385, 12.0351], [19.2993, 1.5048, 14.558], [5.6196, -1.9969, 14.4892], [16.5727, 0.9894, 14.8168], [8.3219, -2.5996, 14.6837]]}}}, "across [100]": {"the hops in one period of r²SCAN's route, each in some orientation and sense": [2, 2], "limiting hop": {"r²SCAN": 2, "PBEsol": 2, "RPBE": 2}, "migration barrier, eV": {"r²SCAN": 1.59, "PBEsol": 1.73, "RPBE": 1.5, "spread": "0.23 eV, or 14% of their mean size"}, "activation energy, with its formation, eV": {"r²SCAN": 2.91, "PBEsol": 3.04, "RPBE": 2.66, "spread": "0.38 eV, or 13% of their mean size"}, "rates": {"r²SCAN unstable mode, i THz": 1.7, "r²SCAN Vineyard prefactor from form 1, in the fixed cell, THz": 9.4, "log10 of the passages over one such saddle each way, per second, over the number of defects in the lowest form": {"100 °C": {"r²SCAN": -8.5, "PBEsol": -10.4, "RPBE": -7.3, "spread": 3.1}, "300 °C": {"r²SCAN": -1.0, "PBEsol": -2.2, "RPBE": -0.2, "spread": 2.0}, "400 °C": {"r²SCAN": 1.1, "PBEsol": 0.0, "RPBE": 1.8, "spread": 1.8}}}, "log10 of the defect's own diffusion coefficient at 300 °C, in cm²/s": {"r²SCAN": -15.9, "PBEsol": -17.1, "RPBE": -15.1}, "log10 of δD, in cm³/s": {"100 °C": {"r²SCAN": -48.3, "PBEsol": -50.0, "RPBE": -44.8, "spread": 5.2}, "300 °C": {"r²SCAN": -34.6, "PBEsol": -35.7, "RPBE": -32.3, "spread": 3.4}, "400 °C": {"r²SCAN": -30.8, "PBEsol": -31.7, "RPBE": -28.9, "spread": 2.8}}, "limiting saddle, in r²SCAN": {"moving atoms": [{"element": "Si", "off the straight line": 0.84, "neighbours": {"Rh": "1 at 2.21, 1 at 2.25"}, "Bader charge": 0.87}], "structure": {"elements, in order": "Si24Rh24Si31Rh32", "positions": [[12.8421, -4.7042, 7.2214], [12.1079, -1.1604, 7.2214], [14.8801, -3.3778, 8.2954], [4.5255, 0.166, 8.2954], [12.8421, -3.3572, 10.0021], [1.019, 0.1865, 10.0021], [7.2977, 2.3833, 7.2214], [17.6524, -1.1604, 7.2214], [9.3356, 3.7097, 8.2954], [10.0699, 0.166, 8.2954], [7.2977, 3.7303, 10.0021], [6.5635, 0.1865, 10.0021], [12.8421, 2.3833, 7.2214], [12.1079, 5.9271, 7.2214], [14.8801, 3.7097, 8.2954], [15.6144, 0.166, 8.2954], [12.8421, 3.7303, 10.0021], [12.1079, 0.1865, 10.0021], [18.3866, 2.3833, 7.2214], [6.5635, -1.1604, 7.2214], [9.3356, -3.3778, 8.2954], [21.1588, 0.166, 8.2954], [7.2977, -3.3572, 10.0021], [17.6524, 0.1865, 10.0021], [11.0774, -3.215, 6.5], [2.7837, 0.3287, 6.5], [13.8496, -1.3232, 9.0168], [11.1004, -4.867, 9.0168], [11.0774, -1.868, 9.2807], [2.7837, 1.6757, 9.2807], [16.6219, -3.215, 6.5], [8.3282, 0.3287, 6.5], [19.3941, -1.3232, 9.0168], [5.556, 2.2206, 9.0168], [16.6219, -1.868, 9.2807], [8.3282, 1.6757, 9.2807], [11.0774, 3.8725, 6.5], [13.8726, 0.3287, 6.5], [2.7607, -1.3232, 9.0168], [11.1004, 2.2206, 9.0168], [11.0774, 5.2195, 9.2807], [13.8726, 1.6757, 9.2807], [5.533, -3.215, 6.5], [19.4171, 0.3287, 6.5], [8.3052, -1.3232, 9.0168], [16.6449, 2.2206, 9.0168], [5.533, -1.868, 9.2807], [19.4171, 1.6757, 9.2807], [14.8862, -2.0031, 11.1096], [4.5175, 1.5374, 11.1116], [12.8168, -1.9474, 12.7464], [12.0767, -5.5137, 12.8391], [14.8732, -0.5423, 14.028], [15.5435, -4.1274, 13.9601], [12.2958, -2.533, 16.2246], [9.3384, 5.0823, 11.107], [10.0499, 1.5515, 11.0984], [18.3752, -1.9839, 12.7759], [6.5663, 1.5512, 12.7899], [20.4954, -0.5683, 13.936], [10.0366, 2.9711, 13.9721], [18.3801, -0.5159, 15.275], [6.563, 3.0328, 15.2981], [3.7961, -1.9941, 11.1048], [15.6187, 1.5366, 11.0972], [12.8621, 5.0856, 12.8187], [12.1204, 1.5705, 12.7209], [3.8272, -0.5236, 13.979], [15.5375, 3.0491, 13.9499], [1.7148, -0.483, 15.4122], [12.1733, 2.9742, 15.3608], [9.3325, -2.0085, 11.1127], [10.0711, -5.5526, 11.112], [7.2876, -1.9887, 12.776], [17.6572, 1.5655, 12.7572], [9.4168, -0.5359, 13.9771], [10.0683, -4.1576, 14.0391], [7.3069, -0.527, 15.2988], [6.5554, -4.0612, 15.2735], [2.755, 0.0341, 11.8263], [11.1023, -3.5106, 11.8245], [11.0533, -0.4947, 11.9988], [13.8786, -4.0378, 12.0424], [2.681, 1.4355, 14.4842], [11.113, -2.1454, 14.4011], [10.9911, -6.2055, 14.7756], [13.9096, -2.5683, 14.6643], [8.2982, 0.0452, 11.8338], [16.6409, -3.5048, 11.8354], [16.6059, -0.4951, 12.017], [8.3303, 3.0552, 12.0307], [8.2353, 1.5171, 14.5519], [16.7173, -2.0271, 14.5335], [5.5348, 0.9717, 14.8214], [8.348, 4.5036, 14.7864], [13.8405, 0.0554, 11.8252], [11.1047, 3.5897, 11.8305], [11.0756, 6.5757, 12.0081], [13.8866, 3.0489, 11.9778], [13.8335, 1.5441, 14.4099], [11.1944, 5.0123, 14.5477], [11.1002, 1.0179, 14.6824], [13.8813, 4.5486, 14.8867], [19.3925, 0.0402, 11.8193], [5.5564, -3.4968, 11.8164], [5.524, -0.4927, 12.0237], [8.3405, -4.0374, 12.0189], [19.3074, 1.5117, 14.533], [5.6202, -2.0045, 14.5582], [16.5986, 0.9769, 14.7476], [8.3408, -2.576, 14.7772]]}}}}, "for reference, copper's vacancy on (111), calculated alike": {"migration barrier, eV": {"r²SCAN": 0.74, "PBEsol": 0.75, "RPBE": 0.63}, "activation energy, with its formation, eV": {"r²SCAN": 1.61, "PBEsol": 1.68, "RPBE": 1.35}}, "run_times": ["r²SCAN relaxation of the crystal, and its stresses in each functional, in the DFT code (8 atoms): 112 s on 16 vCPUs (AMD EPYC).", "r²SCAN relaxation of the clean face in the DFT code (28 atoms): 30 s on 16 vCPUs (AMD EPYC).", "r²SCAN relaxation (112 atoms): 63 s on 16 vCPUs (AMD EPYC).", "r²SCAN single point, with a search for lower electronic states, in the DFT code (112 atoms): 885 s on 16 vCPUs (AMD EPYC).", "PBEsol single point, with a search for lower electronic states, in the DFT code (112 atoms): 261 s on 16 vCPUs (AMD EPYC).", "RPBE single point, with a search for lower electronic states, in the DFT code (112 atoms): 346 s on 16 vCPUs (AMD EPYC).", "r²SCAN vibrations in the DFT code, 4 runs (111 to 112 atoms): 81 to 550 s each on one H200.", "search for forms and paths on a learned potential (111 atoms): 1,093 s on 16 vCPUs (AMD EPYC).", "r²SCAN single points on proposed structures in the DFT code, 4 runs (111 atoms): 55 to 297 s each on 16 vCPUs (AMD EPYC).", "r²SCAN relaxation, 2 runs (111 atoms): 10 to 14 s each on one H200.", "r²SCAN climbing-image elastic band in the DFT code, 4 runs (111 atoms): 34 to 39 s each on one H200.", "r²SCAN climbing-image elastic band in the DFT code (111 atoms): 34 s on one H100.", "r²SCAN single point, with a search for lower electronic states, in the DFT code, 4 runs (111 atoms): 32 to 43 s each on one H200.", "PBEsol single point, with a search for lower electronic states, in the DFT code, 5 runs (111 atoms): 20 to 22 s each on one H200.", "RPBE single point, with a search for lower electronic states, in the DFT code, 4 runs (111 atoms): 16 to 30 s each on one H200.", "RPBE single point, with a search for lower electronic states, in the DFT code (111 atoms): 22 s on one H100.", "r²SCAN single point, with a search for lower electronic states, in the DFT code (111 atoms): 38 s on one H100."]}